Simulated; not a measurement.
{"material": "amorphous Si₆₃Ca₃₇ oxynitride with 40% N", "nominal_atomic_percent": {"Ca": 15.69, "N": 23.04, "O": 34.56, "Si": 26.71}, "how_its_cells_were_made": "The learned potential PET-MAD-S 1.6 cooled 6 melts of about 102 atoms (starting temperature 3800 to 4200 K) at 84 to 93 K/ps, with its pressure corrected to DFT's, to 45% of their starting temperature, and then to 300 K in a few ps. VASP, in r²SCAN+rVV10 without spin, then relaxed each glass's atoms and volume at 0 K. Springs kept the hot anions from pairing. So fast a quench leaves more disorder than a real glass has, and the composition may really crystallise or unmix.", "cell": "Number 5 of 6. One cell's values scatter about the glass's.", "atoms_in_the_cell": {"Ca": 16, "N": 24, "O": 36, "Si": 28}, "structure": {"method": "A learned potential's quench, last relaxed in r²SCAN+rVV10 by our DFT code.", "cubic_cell_side_angstrom": 11.098, "positions_angstrom": {"Ca": [[10.64, 8.73, 1.69], [2.85, 3.24, 0.16], [10.46, 3.33, 10.82], [8.9, 3.72, 2.89], [9.62, 4.75, 5.82], [1.47, 6.03, 7.45], [2.76, 9.33, 1.5], [8.44, 0.48, 5.82], [3.24, 1.16, 3.69], [10.04, 7.96, 6.2], [0.71, 0.12, 10.31], [6.51, 8.49, 7.29], [6.32, 5.71, 4.78], [5.68, 6.12, 1.26], [8.95, 9.86, 9.03], [2.68, 9.44, 8.2]], "N": [[1.56, 7.76, 3.46], [5.25, 2.66, 3.3], [5.04, 6.67, 6.71], [5.1, 10.68, 7.52], [0.94, 0.0, 7.94], [7.68, 0.65, 8.38], [7.42, 3.11, 9.63], [3.37, 4.4, 6.98], [5.35, 1.05, 9.94], [0.53, 9.55, 5.36], [7.46, 3.74, 4.79], [9.72, 1.8, 1.55], [1.84, 5.55, 2.38], [10.9, 1.28, 6.02], [10.16, 6.2, 2.78], [6.35, 4.39, 7.28], [6.92, 1.67, 1.07], [6.28, 1.78, 5.89], [10.19, 1.95, 8.93], [7.86, 1.29, 3.58], [6.59, 9.55, 9.46], [5.12, 5.18, 9.22], [3.96, 1.22, 1.29], [1.24, 7.53, 0.28]], "O": [[8.46, 6.67, 4.96], [1.48, 2.74, 7.73], [0.71, 8.0, 8.51], [8.58, 7.8, 8.0], [5.31, 3.34, 0.43], [8.42, 10.49, 1.54], [2.74, 10.06, 3.67], [5.22, 8.31, 4.75], [10.15, 5.72, 7.72], [6.94, 8.34, 0.86], [0.83, 1.46, 3.34], [1.87, 2.88, 5.14], [4.91, 9.91, 0.48], [7.22, 9.74, 5.47], [3.72, 6.26, 4.39], [9.7, 10.1, 6.93], [8.56, 8.34, 2.88], [4.91, 10.99, 4.85], [4.02, 7.39, 2.08], [10.01, 6.83, 10.1], [7.88, 5.66, 9.32], [5.1, 7.47, 10.56], [2.83, 8.33, 5.86], [10.59, 9.31, 10.49], [1.04, 2.0, 0.62], [7.4, 5.91, 2.69], [8.51, 2.91, 7.13], [6.26, 9.8, 2.94], [10.48, 3.4, 4.34], [2.9, 10.72, 10.32], [3.35, 5.66, 0.1], [1.04, 4.72, 10.93], [0.44, 6.02, 5.17], [3.61, 1.61, 6.34], [3.13, 7.0, 8.8], [0.55, 10.72, 1.54]], "Si": [[1.88, 9.05, 4.57], [4.08, 6.36, 9.88], [8.67, 6.73, 3.33], [2.92, 6.73, 3.02], [7.08, 3.21, 6.35], [1.71, 5.95, 0.64], [8.25, 1.02, 1.96], [5.9, 8.88, 10.78], [2.68, 2.96, 6.59], [4.13, 7.39, 5.53], [4.76, 5.16, 7.46], [6.16, 11.08, 8.79], [0.21, 7.9, 10.05], [5.34, 2.15, 1.73], [6.73, 4.58, 8.95], [9.17, 6.5, 8.75], [0.29, 1.59, 7.74], [0.21, 1.19, 1.81], [4.99, 0.72, 6.31], [5.94, 9.76, 4.53], [0.56, 6.25, 3.55], [4.23, 0.25, 11.02], [6.64, 2.29, 4.19], [0.4, 2.25, 4.72], [0.09, 10.65, 6.51], [7.5, 9.27, 2.08], [6.36, 2.26, 10.67], [8.51, 2.07, 8.59]]}}, "density": {"method": "The volume that VASP's r²SCAN+rVV10 gave after the learned potential's quench.", "known_error": "It was 4% from the measured density (root mean square) in 45 oxide glasses and dense films.", "g_per_cm3": 2.84}, "thermal_conductivity": {"method": "Calculated by the harmonic theory of Allen and Feldman, in r²SCAN+rVV10 without spin, by our plane-wave PAW DFT code. That relaxed the cell's atoms again at its volume, to 0.003 eV/Å, and found its force constants by perturbation theory, at 500 eV and Γ. They were interpolated to 4×4×4 wavevectors, with the long-ranged forces of the Born charges. A mode's diffusivity sums its couplings to the others by the heat flux, and we gave that sum's delta function a Gaussian's standard deviation of 1.4 meV, which is four spacings of the lower half of the modes. The modes have Bose–Einstein statistics, and the structure is frozen at every temperature. Anharmonicity, the long free paths of sound waves, any electrons' heat and a film's interfaces are left out.", "known_error": "It usually reads low, and it failed its check on films. For about 55 bulk oxide glasses at room temperature, it gave a median 0.8 of the measured value, and 0.65 to 1.1 for eight in ten. About a quarter of those were measured as diffusivities, which we multiplied by our own heat capacities. For 19 oxide and nitride films the median was 0.8 too, but that range was 0.5 to 1.6, and it predicted the changes between one laboratory's films no better than assuming none. In–Zn and In–Ga–Zn oxides read 0.45 to 0.75, and no oxide of Hf or Zr could be checked. Other temperatures are nearly unchecked, and the cold values can be much lower still, as Si₃N₄'s was at 100 K.", "at_300_k_w_per_m_k": 0.921, "along_x_y_and_z_at_300_k_w_per_m_k": [1.0, 0.86, 0.903], "by_temperature_w_per_m_k": {"100 K": 0.448, "150 K": 0.636, "200 K": 0.765, "250 K": 0.855, "300 K": 0.921, "400 K": 1.01, "500 K": 1.06, "600 K": 1.09}}, "dielectric_response": {"method": "Perturbation theory in r²SCAN+rVV10 by our DFT code, on a shifted 2×2×2 mesh, with the ions' part from the harmonic modes at Γ. One soft mode can dominate that part in a cell.", "known_error": "These weren't themselves checked against measurements. In 356 oxide cells both constants were a median 2% above those of a method in VASP, whose static constant erred by about 25% against measured oxides. That one was 1.6 to 1.8 times too high for five of nine films with much La or Zr, and only 0.4 to 0.6 of the four highest measured constants, those of Nb₂O₅, SrTa₂O₆, LaLuO₃ and a bismuth borate.", "electronic_dielectric_constant": 3.17, "static_dielectric_constant": 8.93, "mean_born_charges_e": {"Ca": 2.39, "N": -2.26, "O": -1.92, "Si": 3.04}}, "run_times": ["r²SCAN+rVV10 relaxation, perturbation theory with a field and Allen–Feldman sums in our DFT code (104 atoms): 568 s on 16 vCPUs (AMD EPYC)."]}